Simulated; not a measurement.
{"formula": "Ba3NF3", "space_group": "P2_1/m", "property": "point defect", "of": {"defect": "K on Ba's site", "site": ["Ba", "2e", 0.2247, 0.25, 0.9244]}, "method": {"name": "HSE06 supercell at one k-point, with the atoms held where r²SCAN left them after a search in PBEsol, and corrected for its size", "program": "VASP 6.6.1, with our DFT code for the band gap and the permittivities, and pydefect 0.10.1 for the correction"}, "notes": ["Only the nearest neighbours are listed, so longer bonds may be left out.", "The remaining notes are on the crystal's structure and ground state.", "The gap in r²SCAN is typically 20 to 30% too narrow, by our tests."], "caution": "Some of these results are doubtful; see the notes after them.", "structure": {"cell": {"a": 7.602, "b": 4.052, "c": 10.602, "beta": 102.14}, "sites": [["Ba", "2e", 0.0831, 0.25, 0.3677], ["Ba", "2e", 0.2247, 0.25, 0.9244], ["Ba", "2e", 0.5933, 0.25, 0.3453], ["N", "2e", 0.1675, 0.25, 0.657], ["F", "2e", 0.0103, 0.25, 0.108], ["F", "2e", 0.5544, 0.25, 0.0977], ["F", "2e", 0.6478, 0.25, 0.6053]], "relaxed_in": "r²SCAN", "starting_structure": "a calculated one from the Alexandria database"}, "values": {"host_band_gap_eV": 2.27, "stable_charges": null, "transition_levels": [{"charges": "0/-1", "above_valence_band_eV": null, "below_conduction_band_eV": null}]}, "ground_state": {"method": "r²SCAN", "program": "our DFT code", "energy_above_hull_meV_per_atom": 41, "magnetic_order": "none"}, "notes_on_the_results": {"notes": ["Charges from +1 to −1 were calculated, in a supercell of 56 atoms whose images lie 11.1 Å apart. There, at one mean-value k-point, away from Γ, VASP relaxed ten defect structures with PBEsol, and then, with r²SCAN, the best at each charge that the defect held. A relaxation stops, often at its first step in the second functional, once it is predicted to gain under 4 meV more in the first or 8 meV in the second, and that gain is counted. One that runs out of steps may have up to 50 meV left. The size correction (after Kumagai and Oba) uses a static permittivity of 14 to 37 by axis. Of three sites it is on the one that is lowest at a charge of −1, by 0.07 and 0.10 eV in PBEsol. Its other charges were started only there, and on another site its levels may differ.", "VASP then ran HSE06 on two of the defect's structures and on the perfect cell, with the atoms held. Those are the states that were stable in r²SCAN or might become so, and the hybrid hasn't tested any other charge. The valence-band top is the perfect cell's highest level, moved by r²SCAN's step from its k-point to the true top, and the gap of 2.3 eV is HSE06's by our DFT code.", "The study in r²SCAN has these doubts. A hole traps itself beside it by 0.62 eV, and in the perfect crystal by 0.48 eV, so the defect hardly binds it, and the energy and levels at a charge of 0 aren't counted. The hybrid ran only on its structures, so a level beside a charge of 0 isn't settled here either.", "As the Fermi level rises through the gap, the defect's charge seems to go from 0 to −1. (0/−1) isn't settled, and came out 0.50 eV above the valence-band top and 1.78 eV below the conduction-band bottom. No positive state was found to be stable in the gap (but no starting structure put a second hole into the first one's distortion).", "Counting from the valence-band top, the study from r²SCAN's energies, in the same gap, has (0/−1) at 0.62 eV. That study's energy at a charge of 0 isn't plain r²SCAN's, whose self-interaction tends to spread a carrier. The trapped hole's energy is taken from its orbital, as calculated in the same structure without that carrier. Not all of that study's levels are settled.", "At a charge of −1, it has 6 F at 2.75 to 2.81 Å and 1 N at 3.38 Å, where Ba had 6 F at 2.67 to 2.79 Å and 1 N at 2.78 Å. At a charge of 0, with one unpaired electron and 79% of the atoms' spin on one N, it has 6 F at 2.75 to 2.85 Å and 1 N at 3.20 Å, where Ba had 6 F at 2.67 to 2.79 Å and 1 N at 2.78 Å.", "With self-interaction taken out, the study in r²SCAN traps a hole 0.62 eV from the valence-band top, at a charge of 0. Methods can differ by half an eV or more on such a carrier, even on one structure."], "on_the_method": {"known_error": "Only two deep acceptors' levels were checked, which were 0.06 and 0.13 eV deeper than measured."}}, "run_times": {"this_property": ["Our DFT code, r²SCAN single point (14 atoms, 30 k-points): 10 s on 4 vCPUs (Intel Xeon).", "Our DFT code, HSE06 single point with band energies (14 atoms, 30 k-points, bands at 5 k-points): 84 s on 16 vCPUs (AMD EPYC).", "Our DFT code, r²SCAN single point with band energies (14 atoms, 70 k-points, bands at 4 k-points): 17 s on 4 vCPUs (Intel Xeon).", "Our DFT code, r²SCAN DFPT Γ-point phonons, permittivity and Born charges with their ground state (14 atoms, 48 k-points, further k-points of its own for the field's response): 52 s on 16 vCPUs (AMD EPYC).", "pydefect, finite-size charge corrections, 19 runs: 2 to 4 s each on 4 vCPUs, summing to 51 s.", "Its runs, timed or not, include those on the perfect crystal, and the semilocal search for the defect's structures."]}}